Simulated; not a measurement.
{"formula": "Ag3SbSe3", "space_group": "P2_1/c", "property": "spin–orbit splittings at the band edges", "method": {"name": "r²SCAN with spin–orbit coupling", "program": "dft", "known_error": "In our tests on 11 semiconductors with no atom heavier than tellurium, r²SCAN's split-off energies were typically 5% under the measured ones (in Carrier and Wei, arXiv:cond-mat/0403409), while its gaps are usually too narrow, and its spin splittings have had only one test against measurement (Sakano et al., arXiv:1205.3005)."}, "notes": ["The bands, and so the gap, were made self-consistent with spin–orbit coupling, with no atom moved.", "The crystal has an inversion, which with time reversal keeps every level twofold, so no band's spins are split.", "Coordinates of k are in the reciprocal axes of the conventional cell.", "The remaining notes are on the crystal's structure and ground state.", "r²SCAN puts Cu's and Ag's filled d levels too high, so such a compound's gap is typically 0.6 to 1.1 eV too narrow, and can close."], "caution": "The crystal's structure or ground state is in some doubt; see the notes after the results.", "structure": {"cell": {"a": 7.09, "b": 16.669, "c": 6.519, "beta": 116.44}, "sites": [["Ag", "4e", 0.0325, 0.2401, 0.2999], ["Ag", "4e", 0.0862, 0.6101, 0.5432], ["Ag", "4e", 0.4054, 0.1883, 0.1952], ["Sb", "4e", 0.2984, 0.0521, 0.6734], ["Se", "4e", 0.0515, 0.6363, 0.9592], ["Se", "4e", 0.2726, 0.0511, 0.2589], ["Se", "4e", 0.4539, 0.6716, 0.6299]], "relaxed_in": "r²SCAN", "starting_structure": "a guess, made by putting other elements into another crystal's structure, and relaxing or resizing it with learned potentials"}, "values": {"r²SCAN_gap_without_the_coupling_eV": 1.32, "r²SCAN_gap_with_the_coupling_eV": 1.31, "valence_top_at": "near k = (0.27, 0, 0.27)", "conduction_bottom_at": "Γ", "valence_spin_splitting_meV": 0, "valence_spin_splitting_coefficient_α_eV_Å": 0, "conduction_spin_splitting_meV": 0, "conduction_spin_splitting_coefficient_α_eV_Å": 0}, "ground_state": {"method": "r²SCAN", "program": "dft", "energy_above_hull_meV_per_atom": 0, "magnetic_order": "none"}, "notes_on_the_results": {"notes": ["Without the coupling, neither edge is a threefold level that lies clear of the other bands, so no split-off energy is given.", "The remaining notes are on the crystal's structure and ground state.", "Learned potentials relaxed some other structures of this formula and put them higher, and DFT didn't calculate them, so one may still be lower."]}, "run_times": {"this_property": ["r²SCAN+SOC single point with band energies (28 atoms, 16 k-points, with a search for the band edges over many further k-points): 82 s on 16 vCPUs (Intel Xeon)."]}}